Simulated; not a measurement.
{"formula": "Hf2Co3Ga", "space_group": "P6_3/mmc", "property": "optical response and colour of a metal", "method": {"name": "r²SCAN", "program": "dft", "known_error": "In our tests on 21 metals, its reflectance near 633 nm missed the measured one by 4 percentage points in the median, but by 19 to 28 in copper, TiN and AuAl₂, and in an earlier test by 38 in VN."}, "notes": ["The spectrum is that of independent particles, without local fields or spin–orbit coupling. The free electrons' damping isn't calculated, but taken as 0.1 eV. The transitions between bands are smeared by 0.1 eV, and their lifetimes, which would smooth peaks and dips, are left out.", "A reflectance is a flat surface's at normal incidence, and the colour is that of its mirror reflection in daylight. They and ε are means over polarisations. The film is free-standing and has that mean ε, and the sunlight is AM1.5G. The sphere is far smaller than the wavelength, and a value for a range is a mean over photon energy. The dip is the lowest clear local minimum from 390 to 750 nm, and its place is only rough.", "These are the figures of the magnetic order that is given, and can change much with that order. The plasma energy and colour can be far off if the moments are false.", "The lowest plasmon is taken as the first energy at which ε₁ rises through zero with an ε₂ under 2, or under 5 if that zero is sharp. The strongest peak of energy loss can lie far higher. Over 8 eV ε₁ often grazes zero, so the plasmon can be many eV wide, and another zero could have counted. Its energy hasn't been tested against measurement.", "The remaining notes are on the crystal's structure and ground state.", "r²SCAN puts the magnetic metals Cr, Fe and Co too low in energy beside many of their compounds, so one that has been made can seem unstable, most of all where that element is among its competing phases.", "r²SCAN can give a metal moments that are too large, or that the real one lacks, and can choose the wrong order."], "structure": {"cell": {"a": 4.928, "c": 8.146}, "sites": [["Hf", "4f", "1/3", "2/3", 0.0703], ["Co", "6h", 0.8262, 0.6524, 0.25], ["Ga", "2a", 0, 0, 0]], "relaxed_in": "r²SCAN", "starting_structure": "a calculated one from the Alexandria database"}, "values": {"unscreened_plasma_energy_of_free_electrons_eV": 1.97, "least_unscreened_plasma_energy_over_polarisations_eV": 1.52, "polarisation_of_plasmon_and_onset": "along c", "lowest_plasmon_eV": 18.42, "interband_onset_eV": null, "reflectance_percent": {"450 nm": 59, "550 nm": 56, "633 nm": 56, "650 nm": 57}, "permittivity_at_633_nm": {"ε1": 0.6, "ε2": 24}, "dip_in_reflectance": {"wavelength_nm": 600, "reflectance_percent": 54}, "interband_ε2": {"0.5 eV": 90, "0.75 eV": 64, "1 eV": 44, "1.25 eV": 37, "1.5 eV": 37, "2 eV": 23, "3 eV": 16, "5 eV": 8.7}, "colour_CIELAB": {"L*": 80, "a*": -1, "b*": -3, "C*": 3}, "sunlight_absorbed_by_an_opaque_piece_percent": 39, "daylight_through_a_10_nm_film_percent": 17, "width_of_hyperbolic_range_eV": 0.0, "absorption_of_a_small_sphere_in_water_um2_per_um3": {"400 to 700 nm": 12, "700 to 1350 nm": 3.7}, "mean_interband_ε2_from_800_to_2500_nm": 52}, "ground_state": {"method": "r²SCAN", "program": "dft", "energy_above_hull_meV_per_atom": 74, "magnetic_order": "antiferromagnetic"}, "notes_on_the_results": {"notes": ["The free electrons' plasma energy is 1.97 eV (1.5 across c and 2.7 along c). The plasmon is given for light polarised along c, where the crystal conducts best. That polarisation's ε₁ first rises through zero at 0.28 eV, but with an ε₂ of 145 that is too damped to count as a plasmon. The lowest zero that is sharp, or has little loss, is the plasmon at 18.42 eV.", "For light polarised along c, the ε₂ of the transitions between bands is already over 1 at 0.3 eV, the lowest energy that is looked at, so no onset is given. A clear window, in which it stays under 1 just above the plasmon, is looked for only where the plasmon lies under 5 eV.", "At 633 nm, by axis, ε is 1.2 + 27i across c and −0.63 + 17i along c. Depending on the polarisation, it reflects 58% across c and 52% along c, a contrast of 6 points.", "The absorption of a small sphere of it in water has no strong, clear peak between 0.5 and 5 eV, but rises to 58 μm² per μm³ by 5 eV. The sphere's plasmon needs ε₁ near −3.5 and a small ε₂.", "From 0.64 eV to 1.67 eV, ε₁ is negative for one polarisation and positive for another, and that is the widest of several such stretches. But to count as hyperbolic it has to be larger in size than ε₂ in both, and no such range is 0.05 eV wide. Within that stretch it comes nearest at 1.20 eV, where ε is 15 + 38i across c and −11 + 39i along c."]}, "run_times": {"this_property": ["r²SCAN single point with independent-particle optics (12 atoms, 600 k-points, 222 bands, k·p interpolation between the k-points, spin-polarised): 1.9 min on 16 vCPUs (AMD EPYC)."]}}